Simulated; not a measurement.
{"formula": "Sr3ScV2O9", "space_group": "P-3m1", "property": "optical response and colour of a metal", "method": {"name": "r²SCAN+U (U = 1 eV on V)", "program": "dft", "known_error": "In our tests on 21 metals, its reflectance near 633 nm missed the measured one by 4 percentage points in the median, but by 19 to 28 in copper, TiN and AuAl₂, and in an earlier test by 38 in VN."}, "notes": ["The spectrum is that of independent particles, without local fields or spin–orbit coupling. The free electrons' damping isn't calculated, but taken as 0.1 eV. The transitions between bands are smeared by 0.1 eV, and their lifetimes, which would smooth peaks and dips, are left out.", "A reflectance is a flat surface's at normal incidence, and the colour is that of its mirror reflection in daylight. They and ε are means over polarisations. The film is free-standing and has that mean ε, and the sunlight is AM1.5G. The sphere is far smaller than the wavelength, and a value for a range is a mean over photon energy.", "These are the figures of the magnetic order that is given, and can change much with that order. The plasma energy and colour can be far off if the moments are false. Its magnetic order, with its orbitals, has less symmetry than the structure, and so adds to any difference between polarisations. Domains, or warmth, would average that part out.", "The lowest plasmon is taken as the first energy at which ε₁ rises through zero with an ε₂ under 2, or under 5 if that zero is sharp. The strongest peak of energy loss can lie far higher.", "The remaining notes are on the crystal's structure and ground state.", "r²SCAN+U can choose the wrong magnetic order, or give one to a crystal that really has none.", "A U can give moments to a compound with one d electron that really has none, as it does the metal SrVO₃, and VO₂, whose ions really pair."], "caution": "The crystal's structure or ground state is in some doubt; see the notes after the results.", "values": {"unscreened_plasma_energy_of_free_electrons_eV": 1.55, "polarisation_of_plasmon_and_onset": "across c", "lowest_plasmon_eV": 0.97, "interband_onset_eV": null, "width_of_clear_window_above_plasmon_eV": 1.48, "reflectance_percent": {"450 nm": 25, "550 nm": 20, "633 nm": 16, "650 nm": 16}, "permittivity_at_633_nm": {"ε1": 5.5, "ε2": 0.05}, "interband_ε2": {"0.5 eV": 7.8, "0.75 eV": 2.5, "1 eV": 1.1, "1.25 eV": 0.23, "1.5 eV": 0.01, "2 eV": 0.03, "3 eV": 4.9, "5 eV": 3.6}, "colour_CIELAB": {"L*": 52, "a*": -2, "b*": -10, "C*": 10}, "sunlight_absorbed_by_an_opaque_piece_percent": 79, "daylight_through_a_10_nm_film_percent": 87, "width_of_hyperbolic_range_eV": null, "absorption_of_a_small_sphere_in_water_um2_per_um3": {"400 to 700 nm": 3.6, "700 to 1350 nm": 2.5}, "mean_interband_ε2_from_800_to_2500_nm": 1.6}, "structure": {"cell": {"a": 5.522, "c": 6.773}, "sites": [["Sr", "1a", 0, 0, 0], ["Sr", "2d", "1/3", "2/3", 0.3268], ["Sc", "1b", 0, 0, 0.5], ["V", "2d", "1/3", "2/3", 0.8337], ["O", "3e", 0.5, 0, 0], ["O", "6i", 0.174, 0.826, 0.6788]], "relaxed_in": "r²SCAN+U (U = 1 eV on V)", "starting_structure": "a calculated one from the Alexandria database"}, "ground_state": {"method": "r²SCAN+U", "program": "dft", "energy_above_hull_meV_per_atom": 50, "magnetic_order": "ferromagnetic", "kind_of_order_is_decided_in_this_method": false}, "notes_on_the_results": {"notes": ["The free electrons' plasma energy is 1.55 eV (1.6 across c and 1.4 along c). The plasmon is given for light polarised across c, where the crystal conducts best. With the transitions between bands, the lowest plasmon lies at 0.97 eV, where that polarisation's ε₁ rises through zero and ε₂, with the free electrons' part, is 1.0. By axis, the lowest plasmons are: 0.97 eV across c and none under 8 eV (a zero at 0.98 eV is too damped) along c.", "Up to 8 eV, the mean ε₂ of the transitions between bands has local peaks of 5.6 at 3.2 eV, 4.3 at 5.3 eV and 4.7 at 7.1 eV. For light polarised across c, the ε₂ of the transitions between bands is already over 1 at 0.3 eV, the lowest energy that is looked at, so no onset is given. But it falls under 1 higher up. Counting only energies below 5 eV, it stays there longest from 0.83 eV, and that stretch ends at 2.45 eV. It stays under 1 from the plasmon up to 2.45 eV, which is a clear window of 1.48 eV.", "Between 0.5 and 5 eV, a small sphere of it in water absorbs with its most prominent peak at 0.79 eV, where its cross-section for each volume is 35 μm² per μm³ and ε is −3.3 + 1.6i for the polarisation that absorbs most. The sphere's plasmon needs ε₁ near −3.5 and a small ε₂.", "Between 0.3 and 8 eV, ε₁ has opposite signs for two polarisations over no range that is 0.05 eV wide, so it isn't hyperbolic.", "The order of its spins splits polarisations that the structure makes alike, so its contrast between polarisations and any hyperbolic range may owe something to that order, and aren't given as values.", "The remaining notes are on the crystal's structure and ground state.", "The magnetic order is undecided, since the lowest states are too close to rank with confidence.", "The ground state's Fermi level lies about 0.7 eV above a gap of about 0.9 eV, with 1 electron between them for every 15 atoms.", "The crystal comes out as a metal with its U, which suits insulators: a U favours moments, and an order of charges or orbitals that would open a gap can be missed."]}, "run_times": {"this_property": ["r²SCAN+U single point with independent-particle optics (15 atoms, 720 k-points, 151 bands, k·p interpolation between the k-points, spin-polarised): 3.2 min on 16 vCPUs (AMD EPYC)."]}}